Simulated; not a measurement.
{"series": "Exchange of Cp in ZrCp(NMe2)3 with a co-reactant, in the gas", "what_changes": "the co-reactant", "about": "These values are gathered from the members' own records, and the series may have further members that aren't given here. A pair of members is compared in the methods that have both. The methods disagree on it if two put it in opposite orders, each by more than any stated margin, and it's otherwise too close to tell if one is within that margin. Signs are counted likewise. A percentage is null where the mean size is within the margin. Agreement between methods doesn't show that they're right.", "quantities": [{"quantity": "the reaction's enthalpy at 298 K, in kJ/mol", "methods_and_checks": ["Single points, in Gaussian bases, on PBE0-D3(BJ) structures, with shared vibrational and spin–orbit terms. CCSD(T) is in a triple-zeta basis, with MP2's correction to quadruple zeta. A member may never have been made. The check that follows covers only the members that are marked as within it. On 30 measured exchange enthalpies (nearly all the mean, per ligand, of replacing all of a centre's halides, methyls or hydrides with HF or water), ωB97M-V is off by a mean of 5 kJ/mol (11%), and passes the marks that were set beforehand."], "members": [{"member": "HF, which leaves F on the centre and gives H–Cp", "ωB97M-V": -31.8, "PBE0-D3(BJ)": -31.8, "r²SCAN-D4": -43.6, "ωB97M(2)": -25.0, "CCSD(T)": -23.4}, {"member": "NH3, which leaves NH2 on the centre and gives H–Cp", "ωB97M-V": 96.3, "PBE0-D3(BJ)": 93.4, "r²SCAN-D4": 89.7, "ωB97M(2)": 103.0, "CCSD(T)": 98.1}, {"member": "H2O, which leaves OH on the centre and gives H–Cp", "ωB97M-V": 26.8, "PBE0-D3(BJ)": 27.7, "r²SCAN-D4": 20.0, "ωB97M(2)": 33.3, "CCSD(T)": 31.3}], "agreement": {"margin": 4.0, "all methods": {"on_each_member's_sign": {"agree": 3, "disagree": 0}, "on_each_pair's_order": {"agree": 3, "disagree": 0}}, "PBE0-D3(BJ) against ωB97M-V": {"on_each_member's_sign": {"agree": 3, "disagree": 0}, "on_each_pair's_order": {"agree": 3, "disagree": 0}, "mean_difference": -0.667, "mean_absolute_difference_as_percent_of_the_mean_size": 2.5, "mean_absolute_difference_in_changes_between_members_as_percent_of_their_mean_size": 3.0}, "r²SCAN-D4 against ωB97M-V": {"on_each_member's_sign": {"agree": 3, "disagree": 0}, "on_each_pair's_order": {"agree": 3, "disagree": 0}, "mean_difference": -8.4, "mean_absolute_difference_as_percent_of_the_mean_size": 16.3, "mean_absolute_difference_in_changes_between_members_as_percent_of_their_mean_size": 4.1}, "ωB97M(2) against ωB97M-V": {"on_each_member's_sign": {"agree": 3, "disagree": 0}, "on_each_pair's_order": {"agree": 3, "disagree": 0}, "mean_difference": 6.67, "mean_absolute_difference_as_percent_of_the_mean_size": 12.9, "mean_absolute_difference_in_changes_between_members_as_percent_of_their_mean_size": 0.2}, "CCSD(T) against ωB97M-V": {"on_each_member's_sign": {"agree": 3, "disagree": 0}, "on_each_pair's_order": {"agree": 3, "disagree": 0}, "mean_difference": 4.9, "mean_absolute_difference_as_percent_of_the_mean_size": 9.5, "mean_absolute_difference_in_changes_between_members_as_percent_of_their_mean_size": 5.2}}}, {"quantity": "the saddle point's enthalpy over the separate reactants at 298 K, in kJ/mol", "methods_and_checks": ["Single points, in Gaussian bases, on PBE0-D3(BJ) structures, with shared vibrational and spin–orbit terms. CCSD(T) is in a triple-zeta basis, with MP2's correction to quadruple zeta. A member may never have been made. The check that follows covers only the members that are marked as within it. A check on 9 measured activation energies (of β-hydride elimination from alkyls of B, Al and Ga, and of the decay of SiH4, Si2H6 and GeH4) missed its marks, as only 5 gave a saddle in PBE0. With ωB97M-V added for such saddles, 9 of the same cases give one, and ωB97M-V is off by a mean of 10 kJ/mol (6.3%), and most on Si2H6, whose saddle lies under its products. Its changes between like molecules are 83% off, and too few are clear for a verdict. Any complex of the two reactants isn't calculated here. Where a Lewis acid meets a base such as NH3 or H2O, the barrier from their complex can be higher by 100 kJ/mol or more."], "members": [{"member": "HF, which leaves F on the centre and gives H–Cp", "ωB97M-V": 34.7, "PBE0-D3(BJ)": 28.1, "r²SCAN-D4": 10.4, "ωB97M(2)": 41.5, "CCSD(T)": 44.6}, {"member": "NH3, which leaves NH2 on the centre and gives H–Cp", "ωB97M-V": 131.6, "PBE0-D3(BJ)": 111.2, "r²SCAN-D4": 102.0, "ωB97M(2)": 137.7, "CCSD(T)": 134.3}, {"member": "H2O, which leaves OH on the centre and gives H–Cp", "ωB97M-V": 77.9, "PBE0-D3(BJ)": 69.8, "r²SCAN-D4": 54.6, "ωB97M(2)": 82.9, "CCSD(T)": 82.9}], "agreement": {"margin": 4.0, "all methods": {"on_each_member's_sign": {"agree": 3, "disagree": 0}, "on_each_pair's_order": {"agree": 3, "disagree": 0}}, "PBE0-D3(BJ) against ωB97M-V": {"on_each_member's_sign": {"agree": 3, "disagree": 0}, "on_each_pair's_order": {"agree": 3, "disagree": 0}, "mean_difference": -11.7, "mean_absolute_difference_as_percent_of_the_mean_size": 14.4, "mean_absolute_difference_in_changes_between_members_as_percent_of_their_mean_size": 14.2}, "r²SCAN-D4 against ωB97M-V": {"on_each_member's_sign": {"agree": 3, "disagree": 0}, "on_each_pair's_order": {"agree": 3, "disagree": 0}, "mean_difference": -25.7, "mean_absolute_difference_as_percent_of_the_mean_size": 31.6, "mean_absolute_difference_in_changes_between_members_as_percent_of_their_mean_size": 6.5}, "ωB97M(2) against ωB97M-V": {"on_each_member's_sign": {"agree": 3, "disagree": 0}, "on_each_pair's_order": {"agree": 3, "disagree": 0}, "mean_difference": 5.97, "mean_absolute_difference_as_percent_of_the_mean_size": 7.3, "mean_absolute_difference_in_changes_between_members_as_percent_of_their_mean_size": 1.9}, "CCSD(T) against ωB97M-V": {"on_each_member's_sign": {"agree": 3, "disagree": 0}, "on_each_pair's_order": {"agree": 3, "disagree": 0}, "mean_difference": 5.87, "mean_absolute_difference_as_percent_of_the_mean_size": 7.2, "mean_absolute_difference_in_changes_between_members_as_percent_of_their_mean_size": 7.4}}}]}